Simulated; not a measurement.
{"formula": "Sn(BF4)I", "space_group": "C2/m", "property": "relaxed structure and formation energy", "method": {"name": "r²SCAN+rVV10", "program": "dft", "known_error": "On crystals of molecules or chains in our tests, it missed measured formation enthalpies by 0.07 eV per atom and volumes by 3% on average; but in 131 F-rich crystals, r²SCAN+rVV10, mostly without a U, made every volume smaller than the measured one, by 6% on average. Its competing phases and elements may have used any of our builds. Put on one zero, their energies agreed within 0.13 meV per atom in nine of ten, but about one magnetic run in fifty ended in another state."}, "notes": ["A learned potential took the relaxation's first steps, and DFT finished it. No distortion of lower symmetry was looked for, except any that an order of spins or orbitals brings, so the crystal may be unstable against one.", "The values with spin–orbit coupling rest on a further run, with no atom moved. All the others leave it out.", "The hull is built from a list of measured and predicted phases of these elements, in the same method. Most of those were relaxed by a learned potential and then loosely by DFT, which in a few left the potential's cell as it was.", "A label such as F1 counts that element's sites, in the structure's order.", "Our list of phases has no other structure of this formula, so none was compared.", "The gap of a halide in r²SCAN+rVV10 is typically 25 to 35% too narrow, by our tests.", "With spin–orbit coupling a gap in r²SCAN+rVV10 is usually too narrow, so it needn't be nearer the real one than the gap without."], "values": {"formation_energy_eV_per_atom": -2.37, "energy_above_hull_meV_per_atom": 31, "cohesive_energy_eV_per_atom": 4.48, "band_gap_eV": 3.52, "gap_is_direct": false, "least_direct_gap_eV": 3.7, "density_g_per_cm3": 3.97, "volume_Å3_per_atom": 19.85, "magnetic_order": "none", "formation_energy_with_spin_orbit_eV_per_atom": -2.363, "band_gap_with_spin_orbit_eV": 3.34, "least_direct_gap_with_spin_orbit_eV": 3.53, "dimensions_of_bonding": 1, "is_polar": false, "nearest_neighbours_Å": {"B–F": 1.36, "Sn–F": 2.42, "Sn–I": 2.92}, "neighbours": {"Sn": "3 F (2 at 2.42 and 1 at 2.78 Å, the nearest two 157° apart) and 2 I at 2.92 and 2.98 Å [1 more F at 3.32 Å]", "B": "4 F (1 at 1.36, 1 at 1.39 and 2 at 1.43 Å)", "I": "2 Sn at 2.92 and 2.98 Å (94° apart)", "F1": "1 B at 1.39 Å and 1 Sn at 2.78 Å (B–F–Sn 151°)", "F2": "1 B at 1.36 Å", "F3": "1 B at 1.43 Å and 1 Sn at 2.42 Å (B–F–Sn 143°)"}, "lowest_mixture_of_other_formulas": [{"formula": "Sn(BF4)2", "space_group": "C2/m", "share_of_atoms": 0.786, "formation_energy_eV_per_atom": -2.913, "structure_is_from": "Alexandria"}, {"formula": "SnI2", "space_group": "P3m1", "share_of_atoms": 0.214, "formation_energy_eV_per_atom": -0.523, "structure_is_by_analogy": true}], "energy_above_that_mixture_meV_per_atom": 31}, "structure": {"cell": {"a": 11.253, "b": 7.019, "c": 7.728, "beta": 114.39}, "sites": [["Sn", "4i", 0.2059, 0, 0.1816], ["B", "4i", 0.3635, 0, 0.7588], ["I", "4i", 0.0368, 0, 0.766], ["F", "4i", 0.2716, 0, 0.5706], ["F", "4i", 0.488, 0, 0.7728], ["F", "8j", 0.1597, 0.338, 0.1467]], "relaxed_in": "r²SCAN+rVV10", "before_relaxation": {"source": "a calculated one from the Alexandria database", "space_group": "C2/m", "cell": {"a": 11.815, "b": 7.238, "c": 7.925, "beta": 113.48}, "sites": [["Sn", "4i", 0.1928, 0, 0.1827], ["B", "4i", 0.3594, 0, 0.739], ["I", "4i", 0.0398, 0, 0.7698], ["F", "4i", 0.2747, 0, 0.5521], ["F", "4i", 0.4799, 0, 0.7566], ["F", "8j", 0.1665, 0.3406, 0.1718]]}}, "notes_on_the_results": {"notes": ["Through its 2 I and 3 F, Sn shares an edge with 1 Sn, and corners with 3 B. Through its 4 F, B shares corners with 3 Sn.", "The strongest bonds, judged by their lengths, form chains, and the shortest contact between those is Sn–F at 2.78 Å.", "The formation energy is relative to grey Sn, α-rhombohedral B, solid I₂ and F₂ molecules.", "No moments survive from a start with parallel spins.", "The band gap is indirect, from a point near k = (0, 0.61, 0) to a point near k = (0, 0.41, 0.5). The least direct gap lies at a point near k = (0, 0.48, 0.5). Here k is in the reciprocal axes of the conventional cell."]}, "run_times": {"relaxation_and_ground_state": ["The learned potential PET-MAD, first guess at the structure, which DFT may not use (14 atoms): 10 s on 4 vCPUs (AMD EPYC).", "r²SCAN+rVV10 single point, 2 runs (14 atoms): 10 s (24 k-points) and 17 s (36 k-points, spin-polarised) on 4 vCPUs (Intel Xeon).", "r²SCAN+rVV10 relaxation, 2 runs (14 atoms): 11 s (144 k-points, 2 steps) and 16 s (36 k-points, 10 steps) on 16 vCPUs (Intel Xeon).", "r²SCAN+rVV10 single point with band energies, 2 runs (14 atoms, 36 k-points): 6 s (bands at 36 k-points) and 22 s (bands at 81 k-points) on 16 vCPUs.", "r²SCAN+rVV10 single point with band energies (14 atoms, 36 k-points, bands at 17 k-points): 21 s on 4 vCPUs (Intel Xeon).", "r²SCAN+rVV10+SOC single point with band energies, 2 runs (14 atoms, 24 k-points): 6 s (bands at 12 k-points) and 15 s (with a search for the band edges over many further k-points) on 16 vCPUs.", "Together these used 24 vCPU-minutes."]}}